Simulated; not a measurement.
{"formula": "C15H12Cl2N2O2", "space_group": "P-1", "property": "Bader charges", "method": {"name": "r²SCAN+rVV10, with Bader's analysis of the density", "program": "our DFT code", "known_error": "In our tests on over 100 crystals, our DFT code's and VASP's mean charges of an element differed by 0.01 e in the median, and by about 0.3 e at most, in perchlorates, where our DFT code's match a calculation with all the electrons."}, "notes": ["Sites are numbered by element in the order of the structure's list, and are given only where an element's atoms differ by 0.05 e or more.", "A Bader charge is not an oxidation state: in a salt it's usually smaller, and in an alloy it also counts how the atoms share the space.", "Our own script averages the atoms' charges, and gives any maximum of the density on a bond between two like atoms of a non-metal or metalloid to those atoms.", "The remaining notes are on the crystal's structure and ground state.", "In a crystal of molecules, the gap in r²SCAN+rVV10 was typically 35 to 45% narrower than by G₀W₀ in our tests."], "structure": {"cell": {"a": 7.079, "b": 7.78, "c": 13.465, "alpha": 79.33, "beta": 78.22, "gamma": 70.57}, "sites": [["C", "2i", 0.1063, 0.0946, 0.1963], ["C", "2i", 0.1142, 1.0006, 0.117], ["C", "2i", 0.1322, 0.1238, 0.3704], ["C", "2i", 0.1551, 1.0033, 0.2915], ["C", "2i", 0.1695, 0.8098, 0.1326], ["C", "2i", 0.2158, 0.8091, 0.3053], ["C", "2i", 0.2194, 0.7143, 0.2263], ["C", "2i", 0.2366, 0.306, 0.6954], ["C", "2i", 0.2421, 0.3862, 0.7776], ["C", "2i", 0.2924, 0.0333, 0.6091], ["C", "2i", 0.3001, 0.1147, 0.6961], ["C", "2i", 0.3072, 0.5264, 0.4173], ["C", "2i", 0.3089, 0.2734, 0.8646], ["C", "2i", 0.3664, 0.007, 0.7854], ["C", "2i", 0.3709, 0.0836, 0.8697], ["H", "2i", 0.0637, 0.243, 0.1859], ["H", "2i", 0.0758, 0.0761, 0.044], ["H", "2i", 0.1745, 0.7335, 0.0718], ["H", "2i", 0.1785, 0.4858, 0.4089], ["H", "2i", 0.1771, 0.3931, 0.6293], ["H", "2i", 0.192, 0.5341, 0.7742], ["H", "2i", 0.2577, 0.5661, 0.2383], ["H", "2i", 0.281, 0.899, 0.4625], ["H", "2i", 0.3345, 0.4901, 0.4961], ["H", "2i", 0.3477, 0.8834, 0.6138], ["H", "2i", 0.4219, -0.0047, 0.9373], ["H", "2i", 0.4426, 0.4583, 0.3664], ["O", "2i", 0.0396, 0.2886, 0.3594], ["O", "2i", 0.2661, 0.7214, 0.3974], ["N", "2i", 0.2206, 0.1335, 0.5297], ["N", "2i", 0.224, 0.0389, 0.4544], ["Cl", "2i", 0.3144, 0.3706, 0.9695], ["Cl", "2i", 0.4429, 0.7687, 0.7963]], "relaxed_in": "r²SCAN+rVV10", "starting_structure": "a measured one from the Crystallography Open Database"}, "values": {"mean_charges_e": {"C": 0.22, "H": 0.11, "O": -1.2, "N": -0.81, "Cl": -0.25}, "charges_of_unlike_sites_e": {"C1": -0.02, "C2": -0.02, "C3": 1.5, "C4": -0.03, "C5": -0.03, "C6": 0.53, "C7": -0.01, "C8": -0.01, "C9": 0.02, "C10": 0.67, "C11": 0.04, "C12": 0.43, "C13": 0.04, "C14": 0.05, "C15": 0.07, "H1": 0.08, "H2": 0.05, "H3": 0.05, "H4": 0.11, "H5": 0.11, "H6": 0.1, "H7": 0.07, "H8": 0.48, "H9": 0.05, "H10": 0.06, "H11": 0.1, "H12": 0.03, "O1": -1.23, "O2": -1.18, "N1": -0.76, "N2": -0.87}, "mean_basin_volumes_Å3": {"C": 9.5, "H": 6.1, "O": 15.8, "N": 13.1, "Cl": 31.0}}, "ground_state": {"method": "r²SCAN+rVV10", "program": "our DFT code", "energy_above_hull_meV_per_atom": 336, "magnetic_order": "none"}, "notes_on_the_results": {"notes": ["The remaining notes are on the crystal's structure and ground state.", "Its volume ends 7% smaller than in the measured structure from which it began. The calculation leaves out thermal and zero-point expansion."]}, "run_times": {"this_property": ["Our DFT code, r²SCAN+rVV10 single point with Bader charges (66 atoms, 60 k-points): 46 s on 16 vCPUs (AMD EPYC)."]}}